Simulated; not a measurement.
{"formula": "La4RuIr", "space_group": "Cmmm", "property": "Mössbauer parameters", "of": {"nucleus": "99Ru"}, "method": {"name": "r²SCAN", "program": "dft", "known_error": "In our tests its isomer shifts missed 11 measured ones by 0.06 mm/s on average, of a range of 1.9."}, "notes": ["The parameters are for atoms at rest. Velocities are for the γ ray of 89.4 keV. The coupling is eQVzz, for the excited level's tabulated quadrupole moment Q of +231 mb (Stone, IAEA, INDC(NDS)-0833, 2021).", "The isomer shift is against Ru metal, from the density at the nucleus by a straight line that is fitted to the measured shifts of 11 sites. Four of those are complex ions, which we calculated in salts of our own choice. We haven't compared this nucleus's calculated couplings with measured ones.", "Spin–orbit coupling is left out, which can move the gradients at and beside Ir. In our tests it moved some heavy elements' by next to nothing, and Bi's in Bi₂Se₃ by over half."], "values": {"sites": {"Ru": {"isomer_shift_mm_per_s": 0.4, "quadrupole_coupling_mm_per_s": -0.24, "Vzz_1e21_V_per_m2": -3.14, "asymmetry": 0.7, "Vzz_axis": "along b"}}}, "structure": {"cell": {"a": 9.534, "b": 9.586, "c": 4.319}, "sites": [["La", "4g", 0.3005, 0, 0], ["La", "4j", 0, 0.1948, 0.5], ["Ru", "2a", 0, 0, 0], ["Ir", "2c", 0.5, 0, 0.5]], "relaxed_in": "r²SCAN", "starting_structure": "a calculated one from the Alexandria database"}, "ground_state": {"method": "r²SCAN", "program": "dft", "energy_above_hull_meV_per_atom": 18, "magnetic_order": "none"}, "notes_on_the_results": {"notes": ["By Löwdin's projections, Ru's d orbitals hold 7.60 electrons, and dxy + dx²−y² − (dxz + dyz)/2 − dz² is −0.03, with z along the axis of Vzz. These counts move charge from anions to cations, so they compare only between sites with like neighbours, and to about 0.03 electron. A positive imbalance makes Vzz more positive, but uneven p orbitals, which aren't counted, often outweigh it."]}, "run_times": {"this_property": ["r²SCAN single point with electric field gradients, 2 runs (6 atoms): 12 s (1,000 k-points) and 19 s (1,872 k-points) on 16 vCPUs (AMD EPYC).", "r²SCAN single point (6 atoms, 448 k-points): 25 s on 4 vCPUs (AMD EPYC).", "Together these used 9.9 vCPU-minutes."]}}